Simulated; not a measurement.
{"formula": "BaSnS2", "space_group": "P2_1/c", "property": "refractive index and optical absorption", "method": {"name": "r²SCAN+rVV10 by independent particles, moved to HSE06's gap, without excitons, local fields, phonons or spin–orbit coupling", "program": "dft", "known_error": "In our tests on 54 crystals with direct gaps over 1.2 eV, it missed the refractive index measured below the gap by 3% on average, while Abbe numbers were about a quarter too high, and absorption near the edge was often only half the measured."}, "notes": ["The onsets share the error of HSE06's gap. In our tests on 150 semiconductors to which it gave 1 to 4 eV, HSE06 missed the measured gap by 0.3 eV on average, and was up to about 1 eV too narrow in ionic ones.", "Coordinates of k are in the reciprocal axes of the conventional cell.", "The remaining notes are on the crystal's structure and ground state.", "The gap in r²SCAN+rVV10 is typically 20 to 30% too narrow, by our tests."], "structure": {"cell": {"a": 6.102, "b": 12.155, "c": 6.262, "beta": 97.26}, "sites": [["Ba", "4e", 0.063, 0.1188, 0.2594], ["Sn", "4e", 0.4527, 0.6317, 0.6979], ["S", "4e", 0.1311, 0.125, 0.7669], ["S", "4e", 0.4221, 0.6605, 0.1061]], "relaxed_in": "r²SCAN+rVV10", "starting_structure": "a measured one from the Crystallography Open Database"}, "values": {"refractive_index_at_long_wavelengths": 2.57, "electronic_permittivity": 6.59, "refractive_index_at_589_nm": 2.85, "refractive_index_at_589_nm_by_polarisation": {"along b": 2.82, "at 44° from a": 2.83, "at 36° from c": 2.89}, "birefringence_at_long_wavelengths": 0.075, "birefringence_at_589_nm": 0.07, "abbe_number": null, "onset_of_direct_absorption_at_1_per_μm_eV": 2.6, "onset_above_band_gap_eV": 0.22, "onset_of_direct_absorption_at_10_per_μm_eV": 2.87, "direct_absorption_at_589_nm_per_μm": 0, "efficiency_of_an_ideal_solar_cell_0.5_μm_thick_by_direct_absorption_percent": 9.7}, "ground_state": {"method": "r²SCAN+rVV10", "program": "dft", "energy_above_hull_meV_per_atom": 0, "magnetic_order": "none"}, "notes_on_the_results": {"notes": ["Every transition is moved up by 0.38 eV, which makes the least direct gap 2.55 eV, as in HSE06. The band gap in HSE06 is 2.38 eV, and without phonons nothing is absorbed between the two.", "The transition across r²SCAN+rVV10's least direct gap, at the zone-boundary point k = (0.5, 0, 0), is forbidden or nearly so: its Kane energy 2|p|²/m is under 0.01 eV. The first transition at that point whose mean Kane energy is 1 eV or more lies 0.11 eV higher.", "Some polarisation reaches 1 per μm at 2.59 eV, and at 2.85 eV all of them do, a spread of 0.27 eV. The first polarisation lies nearly perpendicular to the ab plane and the last at 4° from a, 90° apart.", "Up to 10 eV, the mean ε₂, smoothed, has peaks of 8.5 at 3.4 eV and 8.1 at 5.6 eV.", "The mean index rises by 0.3821 from 656 to 486 nm, for an Abbe number of 4.8, which doesn't count, since the crystal absorbs at or near those wavelengths.", "Sunlight (AM1.5G) offers 7.8 mA/cm² above the band gap of 2.38 eV, of which a film 500 nm thick on a mirror, with no reflection at its front, absorbs 5.1 by direct transitions. With only the radiative loss of a perfect absorber with that gap, a film's efficiency would be 9.7%."]}, "run_times": {"this_property": ["HSE06 single point with band energies (16 atoms, 20 k-points, bands at 4 k-points): 26 s on 16 vCPUs (AMD EPYC).", "r²SCAN+rVV10 single point with independent-particle optics, 2 runs (16 atoms, 48 k-points): 13 s (1 k-point for the optics, 50 empty bands) and 4.3 min (102 empty bands) on 16 vCPUs (AMD EPYC).", "Together these used 80 vCPU-minutes."]}}